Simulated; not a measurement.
{"material": "amorphous SiO₂/largely crystalline HfO₂ with an oxide layer of 75% Cs and 25% Mg", "family": "dipole layers between amorphous silica and largely crystalline hafnia", "design": {"dopant": "Cs", "codopant": "Mg", "share": 25}, "added_cations_1e14_per_cm2": {"Cs": 5.44, "Mg": 1.81}, "method": "Learned potentials made this structure. NEP89 quenched the two films, and PET-MAD relaxed them, and then, with every mass set to 25 u, melted the middle of the stack at 5000 K, held it at 3200 K for 4.5 ps, cooled it to 1400 K in 9 ps and then to 100 K, and relaxed it. r²SCAN at 500 eV (PAW, Γ point, dipole correction) then relaxed it for up to 12 steps, towards 0.12 eV/Å. Atoms tagged 0 stayed where the potentials put them, and those tagged 2 moved as one body. The undoped stacks' and crystalline oxides' values were calculated beforehand in the DFT code, with the same PAW files. A threshold shift is the vacuum step of a blank, which is the same stack with a layer of HfO₂, less this stack's.", "check_against_measurements": "This method missed its check: for six elements, differences between mean shifts were 0.32 V off, where 0.25 was allowed and predicting no change gives 0.44. That supports a large change's direction, and not its size. The other quantities are unchecked. No measured shift was compared for Cs.", "limits": "There is no silicon channel, gate metal or fixed charge, and the layer was put at the interface by hand. The potentials have no explicit long-range electrostatics. PET-MAD's energies favour large dipoles more than r²SCAN's do, so it probably exaggerates differences between layers. The slab's free faces can set its gap. The melt's height is fixed by an assumed volume for each oxide, which the added thickness mostly repeats.", "note": "This is one small glass. Its step scatters from glass to glass by 0.6 to 1.2 V, depending on the layer, so only the mean of many is a prediction. A state's shares are as the DFT code divides it among the atoms, and another division would give other shares.", "zero_of_the_shifts": "The blank only adds HfO₂ to HfO₂, which should shift nothing, yet its vacuum step lies 0.26 ± 0.05 V from that of the stack with no layer, for an unknown cause. So the zero of these shifts is unsure by about that much, and those from the blank were mostly more negative than the measured ones.", "threshold_shift_of_all_cells_V": {"mean": -1.752, "standard_error": 0.116, "cells": 122, "mean_from_the_stack_with_no_layer": -1.481}, "r2SCAN": {"vacuum_step_hafnia_less_silica_eV": -0.396, "slab_gap_eV": 4.105, "highest_filled_state_shares": {"O": 0.95, "Si": 0.0, "Hf": 0.04, "Cs": 0.01, "Mg": 0.0}, "lowest_empty_state_shares": {"O": 0.53, "Si": 0.06, "Hf": 0.21, "Cs": 0.16, "Mg": 0.04}, "threshold_shift_V": -1.531, "largest_force_left_eV_per_angstrom": 0.271, "dopants": {"Cs": {"effective_coordination_number": 5.24, "oxygen_bond_angstrom": 3.066, "share_of_its_oxygens_on_Si": 0.54, "share_of_its_oxygens_on_Hf": 0.58}, "Mg": {"effective_coordination_number": 3.07, "oxygen_bond_angstrom": 1.934, "share_of_its_oxygens_on_Si": 0.83, "share_of_its_oxygens_on_Hf": 0.17}}, "Si_O_Si_bridges": 44, "oxygens_on_one_Si": 8, "O_O_bonds": 0}, "structure_from_the_learned_potentials": {"cell_angstrom": [10.5, 10.5, 30.0], "elements": "O O O O Si O O Si Si Si O O Si O O O O Si Si O O O O O Si Si O Si O O O O O Si Si Si O Si Si Si Si O O O O O O Si O O O O O O O O O O Si Si Si O O Si O O Si O O O Si O O O O O Hf O O Hf O O O O Hf O O O O O O O Hf O Hf O Hf O O Hf O O Hf Hf Hf Hf O Hf Hf O O Hf O O Hf O O O O O O Hf Hf O Hf O O O O O Hf Hf Hf O O Hf O Hf O O Hf O O O O Cs Mg Cs Cs Cs O Cs O O Cs Mg O", "tags": "1011010000011000100100010110010101111111100011011001010111101110100100012111122221221221111122111222111211122112121221212111211212122222122112221111111111111", "positions_angstrom": [[4.438, 5.307, 10.093], [8.428, 9.501, 7.469], [1.227, 2.321, 9.686], [3.37, 7.58, 14.726], [6.46, 1.243, 5.993], [1.499, 3.387, 12.123], [7.334, 5.438, 5.71], [0.918, 10.482, 6.507], [5.293, 10.36, 8.238], [8.407, 6.592, 6.168], [3.147, 2.494, 6.076], [1.572, 0.819, 12.132], [7.491, 8.406, 11.366], [2.041, 4.934, 6.046], [6.105, 4.55, 7.96], [6.341, 0.931, 7.585], [5.164, 10.263, 9.826], [0.314, 2.493, 8.32], [7.405, 8.448, 8.165], [1.762, 9.649, 10.215], [0.814, 1.424, 7.23], [8.409, 8.034, 5.338], [5.873, 8.886, 7.776], [7.953, 6.833, 11.537], [0.693, 5.272, 6.914], [4.703, 9.094, 10.844], [6.378, 2.38, 12.467], [3.574, 0.929, 6.121], [9.287, 2.164, 8.713], [5.388, 2.921, 9.95], [3.861, 0.274, 7.597], [3.791, 9.926, 11.896], [2.281, 0.068, 5.609], [0.475, 9.373, 9.273], [2.51, 7.232, 13.408], [3.278, 7.022, 16.298], [9.878, 5.442, 10.198], [0.552, 6.411, 9.621], [9.062, 1.28, 10.051], [8.598, 5.339, 11.297], [2.185, 9.867, 11.759], [7.872, 6.982, 7.66], [10.147, 10.115, 5.558], [5.003, 0.852, 5.323], [5.879, 8.398, 11.675], [10.462, 7.899, 9.691], [0.218, 3.897, 7.579], [6.702, 2.775, 10.951], [1.802, 8.626, 12.756], [9.927, 5.966, 6.143], [1.153, 6.205, 8.142], [3.864, 7.892, 10.109], [7.592, 0.254, 5.332], [1.37, 6.181, 13.706], [3.555, 4.084, 8.087], [7.506, 1.44, 10.391], [3.618, 6.574, 12.346], [7.506, 4.221, 10.782], [0.951, 2.149, 11.323], [6.264, 4.364, 6.328], [3.481, 6.436, 10.728], [9.787, 10.367, 9.733], [1.842, 6.139, 10.606], [4.898, 4.13, 9.0], [9.829, 1.89, 11.369], [6.743, 2.852, 5.878], [3.355, 4.049, 6.461], [3.816, 5.468, 16.408], [0.94, 9.397, 7.711], [4.732, 4.597, 5.772], [8.635, 9.6, 5.86], [7.594, 8.636, 9.752], [4.539, 9.578, 22.862], [3.254, 3.118, 18.684], [0.841, 4.324, 20.121], [5.112, 9.638, 19.102], [9.698, 5.621, 19.775], [7.308, 0.832, 24.621], [2.01, 9.576, 22.656], [0.768, 2.578, 24.244], [7.307, 7.834, 24.633], [9.742, 6.414, 17.984], [7.307, 4.327, 24.628], [4.864, 4.332, 24.67], [7.442, 2.358, 16.633], [4.864, 7.826, 24.673], [4.543, 2.58, 22.857], [0.046, 9.31, 20.136], [8.678, 1.019, 21.036], [3.259, 6.001, 18.955], [5.787, 6.318, 18.703], [5.949, 1.166, 20.689], [6.012, 2.579, 24.25], [9.786, 9.578, 22.864], [4.652, 4.513, 18.166], [3.314, 4.27, 21.113], [7.292, 2.526, 20.434], [4.866, 0.831, 24.673], [7.259, 6.087, 22.672], [6.011, 9.578, 24.254], [8.189, 1.966, 18.564], [5.709, 7.769, 20.837], [9.501, 0.292, 19.257], [0.762, 6.079, 24.246], [2.215, 2.652, 20.31], [1.905, 9.813, 20.527], [3.107, 0.89, 21.019], [3.424, 7.828, 23.141], [6.007, 6.079, 24.254], [6.006, 4.068, 19.838], [7.383, 0.982, 15.167], [8.672, 7.83, 23.155], [5.685, 3.276, 16.928], [7.257, 9.58, 22.668], [6.637, 5.997, 20.561], [4.541, 6.08, 22.854], [10.12, 4.332, 24.675], [8.402, 4.35, 20.924], [2.061, 7.832, 24.62], [4.285, 7.997, 17.091], [9.788, 6.082, 22.86], [2.221, 5.892, 20.595], [4.32, 7.844, 19.149], [2.375, 8.942, 18.806], [3.427, 4.33, 23.138], [0.938, 1.182, 19.633], [7.877, 9.627, 19.295], [2.014, 2.581, 22.656], [8.335, 6.944, 20.415], [2.061, 4.325, 24.613], [0.545, 8.055, 18.231], [3.429, 0.829, 23.139], [8.675, 4.331, 23.153], [10.121, 0.83, 24.673], [9.79, 2.582, 22.861], [0.766, 9.576, 24.245], [3.068, 7.868, 21.001], [8.678, 0.83, 23.15], [2.061, 0.826, 24.609], [1.712, 7.278, 16.751], [6.438, 9.76, 20.558], [2.011, 6.085, 22.66], [10.118, 7.827, 24.677], [7.263, 2.584, 22.666], [0.618, 6.946, 20.081], [10.175, 9.77, 14.603], [7.278, 0.768, 13.223], [3.725, 0.566, 17.131], [0.733, 4.42, 16.346], [7.282, 8.332, 16.93], [8.511, 3.707, 15.986], [3.863, 3.266, 13.749], [8.058, 9.547, 12.351], [9.264, 4.902, 12.661], [6.954, 5.414, 14.406], [0.646, 5.043, 12.396], [10.089, 9.656, 17.551]]}, "structure_after_r2SCAN": {"cell_angstrom": [10.5, 10.5, 30.0], "elements": "O O O O Si O O Si Si Si O O Si O O O O Si Si O O O O O Si Si O Si O O O O O Si Si Si O Si Si Si Si O O O O O O Si O O O O O O O O O O Si Si Si O O Si O O Si O O O Si O O O O O Hf O O Hf O O O O Hf O O O O O O O Hf O Hf O Hf O O Hf O O Hf Hf Hf Hf O Hf Hf O O Hf O O Hf O O O O O O Hf Hf O Hf O O O O O Hf Hf Hf O O Hf O Hf O O Hf O O O O Cs Mg Cs Cs Cs O Cs O O Cs Mg O", "tags": "1011010000011000100100010110010101111111100011011001010111101110100100012111122221221221111122111222111211122112121221212111211212122222122112221111111111111", "positions_angstrom": [[4.426, 5.296, 10.088], [8.428, 9.501, 7.469], [1.252, 2.347, 9.662], [3.426, 7.726, 14.531], [6.46, 1.243, 5.993], [1.577, 3.366, 12.126], [7.334, 5.438, 5.71], [0.918, 10.482, 6.507], [5.293, 10.36, 8.238], [8.407, 6.592, 6.168], [3.147, 2.494, 6.076], [1.594, 0.813, 12.065], [7.446, 8.324, 11.344], [2.041, 4.934, 6.046], [6.105, 4.55, 7.96], [6.341, 0.931, 7.585], [5.148, 10.241, 9.822], [0.314, 2.493, 8.32], [7.405, 8.448, 8.165], [1.777, 9.641, 10.164], [0.814, 1.424, 7.23], [8.409, 8.034, 5.338], [5.873, 8.886, 7.776], [7.931, 6.764, 11.528], [0.693, 5.272, 6.914], [4.657, 9.026, 10.778], [6.321, 2.258, 12.41], [3.574, 0.929, 6.121], [9.287, 2.164, 8.713], [5.385, 2.897, 9.916], [3.861, 0.274, 7.597], [3.766, 9.824, 11.868], [2.281, 0.068, 5.609], [0.468, 9.364, 9.268], [2.465, 7.291, 13.328], [3.412, 7.133, 16.078], [9.788, 5.431, 10.068], [0.498, 6.395, 9.596], [9.08, 1.279, 10.053], [8.596, 5.286, 11.25], [2.16, 9.848, 11.716], [7.872, 6.982, 7.66], [10.147, 10.115, 5.558], [5.003, 0.852, 5.323], [5.825, 8.282, 11.567], [10.448, 7.895, 9.682], [0.218, 3.897, 7.579], [6.688, 2.708, 10.928], [1.684, 8.63, 12.682], [9.927, 5.966, 6.143], [1.153, 6.205, 8.142], [3.811, 7.866, 9.98], [7.592, 0.254, 5.332], [1.409, 6.179, 13.697], [3.555, 4.084, 8.087], [7.516, 1.396, 10.356], [3.552, 6.634, 12.246], [7.499, 4.148, 10.799], [0.998, 2.163, 11.298], [6.264, 4.364, 6.328], [3.428, 6.432, 10.651], [9.792, 10.364, 9.73], [1.788, 6.089, 10.572], [4.898, 4.13, 9.0], [9.868, 1.909, 11.346], [6.743, 2.852, 5.878], [3.355, 4.049, 6.461], [3.966, 5.59, 16.147], [0.94, 9.397, 7.711], [4.732, 4.597, 5.772], [8.635, 9.6, 5.86], [7.61, 8.602, 9.743], [4.714, 9.707, 22.543], [3.468, 3.222, 18.344], [1.022, 4.436, 19.762], [5.255, 9.779, 18.823], [9.859, 5.725, 19.445], [7.482, 0.96, 24.302], [2.185, 9.705, 22.337], [0.942, 2.707, 23.925], [7.482, 7.963, 24.314], [9.856, 6.489, 17.642], [7.482, 4.456, 24.309], [5.039, 4.461, 24.351], [7.538, 2.325, 16.403], [5.039, 7.955, 24.354], [4.718, 2.709, 22.538], [0.208, 9.424, 19.824], [8.862, 1.158, 20.734], [3.464, 6.115, 18.675], [5.986, 6.456, 18.397], [6.106, 1.289, 20.421], [6.187, 2.708, 23.931], [9.961, 9.706, 22.546], [4.866, 4.661, 17.9], [3.471, 4.389, 20.791], [7.441, 2.643, 20.162], [5.04, 0.96, 24.354], [7.434, 6.216, 22.354], [6.186, 9.707, 23.935], [8.271, 2.027, 18.299], [5.882, 7.89, 20.542], [9.664, 0.42, 18.967], [0.937, 6.208, 23.927], [2.413, 2.761, 19.981], [2.063, 9.937, 20.216], [3.274, 1.012, 20.691], [3.599, 7.957, 22.822], [6.182, 6.208, 23.935], [6.166, 4.2, 19.563], [7.167, 0.869, 15.096], [8.846, 7.959, 22.836], [6.011, 3.582, 16.593], [7.432, 9.709, 22.35], [6.828, 6.128, 20.257], [4.716, 6.209, 22.535], [10.295, 4.461, 24.356], [8.572, 4.47, 20.602], [2.236, 7.96, 24.301], [4.43, 8.118, 16.831], [9.962, 6.211, 22.542], [2.373, 6.007, 20.281], [4.488, 7.974, 18.878], [2.513, 9.055, 18.495], [3.602, 4.458, 22.819], [1.097, 1.314, 19.301], [8.036, 9.74, 19.03], [2.189, 2.71, 22.337], [8.532, 7.064, 20.114], [2.236, 4.454, 24.294], [0.667, 8.185, 17.929], [3.604, 0.958, 22.82], [8.85, 4.46, 22.834], [10.296, 0.959, 24.354], [9.965, 2.711, 22.542], [0.941, 9.705, 23.926], [3.22, 7.994, 20.679], [8.853, 0.959, 22.831], [2.236, 0.955, 24.29], [1.852, 7.325, 16.544], [6.594, 9.886, 20.278], [2.186, 6.214, 22.341], [10.293, 7.956, 24.358], [7.438, 2.713, 22.348], [0.774, 7.051, 19.726], [10.258, 10.827, 14.501], [7.082, 0.604, 13.167], [3.877, 0.616, 16.764], [1.075, 4.37, 16.302], [7.341, 8.667, 16.593], [8.959, 3.206, 15.629], [4.242, 3.875, 13.688], [7.957, 9.475, 12.338], [9.367, 4.858, 12.557], [7.898, 5.636, 14.813], [0.737, 5.022, 12.385], [10.234, 9.811, 17.242]]}, "run_times": ["melt and quench of 2 cells with the learned potential PET-MAD, 64 runs (157 atoms): 2,923 to 5,324 s each on 4 vCPUs (AMD EPYC, Intel Xeon).", "r²SCAN relaxation, 126 runs (157 atoms): 111 to 1,093 s each on 16 vCPUs (AMD EPYC, Intel Xeon).", "HSE06 single point, 4 runs (157 atoms): 379 to 848 s each on 16 vCPUs (AMD EPYC, Intel Xeon)."]}